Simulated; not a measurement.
{"formula": "AgIn2", "space_group": "Cmmm", "property": "plasma frequency and Fermi velocity", "method": {"name": "r²SCAN", "program": "The DFT code and BoltzTraP2 26.3.1", "known_error": "In our tests on 28 metals, its plasma frequencies missed the measured ones by 13% in the median and were mostly too high, most of all in the magnets Fe and FeSn, at 1.7 and 2.6 times the measured."}, "notes": ["BoltzTraP2 interpolated the bands from 2071 irreducible k-points. The sums over the Fermi surface are at 300 K, without spin–orbit coupling. The plasma frequency is Drude's, unscreened. All electrons are taken to have one mean free path λ, which isn't calculated. Correlations that make electrons heavier are left out."], "caution": "The crystal's structure or ground state is in some doubt; see the notes after the results.", "values": {"plasma_frequency_eV": 8.31, "rms_fermi_velocity_1e5_m_per_s": 13.1, "resistivity_times_mean_free_path_1e-16_ohm_m2": 9.74, "lowest_plasma_frequency_eV": 7.51, "highest_plasma_frequency_eV": 9.44, "resistivity_times_mean_free_path_along_best_axis_1e-16_ohm_m2": 8.0, "resistivity_times_mean_free_path_along_worst_axis_1e-16_ohm_m2": 11.4}, "structure": {"cell": {"a": 3.294, "b": 13.131, "c": 3.117}, "sites": [["Ag", "2a", 0, 0, 0], ["In", "4j", 0, 0.3508, 0.5]], "relaxed_in": "r²SCAN", "starting_structure": "a calculated one from the Alexandria database"}, "ground_state": {"method": "r²SCAN", "program": "dft", "energy_above_hull_meV_per_atom": 34, "magnetic_order": "none"}, "notes_on_the_results": {"notes": ["The plasma frequency is 9.44 eV along a, 7.86 along b and 7.51 along c, with a root mean square of 8.31. On their own k-mesh, these sums have 0.35 states per eV and atom at the Fermi level.", "The resistivity times λ is 8.00 × 10⁻¹⁶ Ω m² along a, 10.5 along b and 11.4 along c, with a harmonic mean of 9.74.", "The remaining notes are on the crystal's structure and ground state.", "The crystal's relaxation began in space group C2/m with 3 atoms in the primitive cell, and ended within 0.03 Å of the higher symmetry of space group Cmmm.", "The crystal lies 34 meV per atom above another structure of this formula, one built by analogy with a form of AuIn₂, in space group Fm-3m.", "Another structure of this formula, a measured one (COD 1509415) in space group I4/mcm, lies 15 meV per atom below the crystal."]}, "run_times": {"this_property": ["r²SCAN single point with band energies, 4 runs (3 atoms, 630 k-points): from 15 s (bands at 320 k-points) to 19 s (bands at 793 k-points) on 4 vCPUs (Intel Xeon), summing to 67 s.", "r²SCAN single point with band energies (3 atoms, 630 k-points, bands at 2,071 k-points): 10 s on 16 vCPUs (AMD EPYC).", "BoltzTraP2, band interpolation and Boltzmann transport, 3 runs (3 atoms, 3 bands): from 17 s (319 irreducible k-points) to 19 s (793 irreducible k-points) on 4 vCPUs (AMD EPYC), summing to 53 s.", "Together these used 11 vCPU-minutes."]}}